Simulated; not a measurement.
{"material": "Cu₃Sn with Au on 12 of 30 Cu sites and Ga on 1 of 10 Sn sites", "family": "alloyed compounds of solder joints and wire bonds", "design": {"compound": "Cu3Sn", "pad_additive": "Au", "pad_percent": 40, "solder_additive": "Ga", "solder_percent": 10}, "formula": "Cu18Au12Sn9Ga", "started_from": "a measured structure of the plain compound (Müller and Lidin, Acta Crystallographica B, 2014; Crystallography Open Database 2310774)", "space_group_of_that_start": "Cmcm", "method": "r²SCAN, at 0 K, with the cell and atoms relaxed and without spin–orbit coupling", "check_against_measurements": {"summary": "For plain compounds the change of volume passed its check against diffraction, where differences between two missed by 1.6 percentage points (root mean square, 106 crystals), or 2.1 for those of Fe and Co (19). So did an additive's effect on it in alloys without Fe or Co, missing by 0.8 in 10 series. The heat was compared with calorimetry on 52 crystals, and on 11 additions, whose effects it missed by 3.7 kJ for each mole of atoms, against a bar of 2.5, and the energy above rivals is unchecked.", "properties": {"change of volume": {"bar": "missed, with an error in an additive's effect of 1.01 percentage points in alloys with Fe or Co, the only ones that missed, against a bar of 1 and 1.7 for predicting no change", "least_change_taken_as_resolved": "2.2 percentage points"}, "heat of reaction": {"bar": "missed, with an error in a change of 11 kJ for each mole of atoms, against a bar of 8 and 27 for predicting no change", "least_change_taken_as_resolved": "11.1 kJ/mol of atoms"}}}, "warnings": "The compound is in the lowest of the ordered structures that were tried, which isn't always the one that is known, and it may form only when hot or under pressure. Most measured compounds of Cu, Ni, Fe and Co give out more heat than is calculated, so a positive heat needn't mean that one doesn't form. The rivals are the elements and a list of binary compounds, calculated in the same way, with no solid solutions or ternary compounds. Phonons aren't tested.", "volume_change_on_forming_from_the_solid_elements_percent": -6.19, "heat_of_formation_kJ_per_mole_of_atoms": -3.13, "energy_above_its_rivals_kJ_per_mole_of_atoms": 7.37, "rivals_lowest_mixture_by_shares_of_the_atoms": {"Cu": 0.169, "AuSn": 0.45, "Cu3Au": 0.3, "Cu9Ga4": 0.081}, "largest_move_of_an_atom_on_relaxing_angstrom": 0.5, "largest_strain_of_the_cells_shape_percent": 3.7, "passes_the_test_of_stability": false, "test_of_stability": "On relaxing, no atom moves by over 0.6 Å and the cell's shape strains by at most 12%. The crystal also lies at most 5 kJ for each mole of atoms above its rivals, or, if the compound without additives already lies above its own rivals, at most 5 kJ more than that.", "volume_cubic_angstrom_per_atom": 16.033, "density_g_per_cm3": 12.029, "structure_before_relaxing": {"cell_angstrom": [[5.7368, 0.0, 0.0], [0.0, 4.5032, 0.0], [-2.8684, 0.0, 24.8333]], "symbols": ["Cu", "Cu", "Au", "Cu", "Cu", "Cu", "Cu", "Au", "Cu", "Cu", "Au", "Au", "Cu", "Cu", "Au", "Au", "Cu", "Cu", "Cu", "Cu", "Au", "Au", "Au", "Au", "Cu", "Cu", "Cu", "Cu", "Au", "Au", "Sn", "Sn", "Sn", "Sn", "Sn", "Ga", "Sn", "Sn", "Sn", "Sn"], "fractional_positions": [[0.9691, 0.5, 0.9382], [0.0309, 0.0, 0.0618], [0.8696, 0.5, 0.7392], [0.1304, 0.0, 0.2608], [0.7692, 0.5, 0.5384], [0.2308, 0.0, 0.4616], [0.6692, 0.5, 0.3384], [0.3308, 0.0, 0.6616], [0.5686, 0.5, 0.1372], [0.4314, 0.0, 0.8628], [0.7775, 0.5, 0.032], [0.2225, 0.0, 0.968], [0.7455, 0.0, 0.968], [0.2545, 0.5, 0.032], [0.1693, 0.5, 0.8318], [0.8307, 0.0, 0.1682], [0.3375, 0.0, 0.1682], [0.6625, 0.5, 0.8318], [0.0683, 0.5, 0.6314], [0.9317, 0.0, 0.3686], [0.4369, 0.0, 0.3686], [0.5631, 0.5, 0.6314], [0.968, 0.5, 0.432], [0.032, 0.0, 0.568], [0.536, 0.0, 0.568], [0.464, 0.5, 0.432], [0.8673, 0.5, 0.2324], [0.1327, 0.0, 0.7676], [0.6349, 0.0, 0.7676], [0.3651, 0.5, 0.2324], [0.4662, 0.5, 0.9324], [0.5338, 0.0, 0.0676], [0.3662, 0.5, 0.7324], [0.6338, 0.0, 0.2676], [0.2661, 0.5, 0.5322], [0.7339, 0.0, 0.4678], [0.1663, 0.5, 0.3326], [0.8337, 0.0, 0.6674], [0.0668, 0.5, 0.1336], [0.9332, 0.0, 0.8664]]}, "structure_after_relaxing": {"cell_angstrom": [[5.6648, -0.0, 0.0094], [-0.0, 4.3963, 0.0], [-2.7896, 0.0, 25.7459]], "symbols": ["Cu", "Cu", "Au", "Cu", "Cu", "Cu", "Cu", "Au", "Cu", "Cu", "Au", "Au", "Cu", "Cu", "Au", "Au", "Cu", "Cu", "Cu", "Cu", "Au", "Au", "Au", "Au", "Cu", "Cu", "Cu", "Cu", "Au", "Au", "Sn", "Sn", "Sn", "Sn", "Sn", "Ga", "Sn", "Sn", "Sn", "Sn"], "fractional_positions": [[0.96011, 0.5, 0.94891], [0.04576, 0.0, 0.06268], [0.84833, 0.5, 0.74572], [0.17033, 0.0, 0.26045], [0.75539, 0.5, 0.52325], [0.24494, 0.0, 0.45627], [0.68106, 0.5, 0.34007], [0.3027, 0.0, 0.64787], [0.61487, 0.5, 0.14409], [0.38804, 0.0, 0.86675], [0.77232, 0.5, 0.0402], [0.23182, 0.0, 0.97075], [0.75138, 0.0, 0.97648], [0.2545, 0.5, 0.03437], [0.12162, 0.5, 0.84609], [0.88528, 0.0, 0.16948], [0.39497, 0.0, 0.17406], [0.59728, 0.5, 0.83463], [0.0636, 0.5, 0.61273], [0.92911, 0.0, 0.37129], [0.43681, 0.0, 0.36714], [0.59453, 0.5, 0.61818], [0.95451, 0.5, 0.43093], [0.01056, 0.0, 0.54947], [0.53976, 0.0, 0.55291], [0.47375, 0.5, 0.43048], [0.92088, 0.5, 0.232], [0.08229, 0.0, 0.78224], [0.55565, 0.0, 0.7739], [0.41877, 0.5, 0.23547], [0.476, 0.5, 0.93589], [0.53067, 0.0, 0.07552], [0.31732, 0.5, 0.72287], [0.69375, 0.0, 0.27284], [0.28028, 0.5, 0.52171], [0.71474, 0.0, 0.46119], [0.16198, 0.5, 0.33049], [0.8287, 0.0, 0.6702], [0.12532, 0.5, 0.1335], [0.87023, 0.0, 0.87691]]}, "additives_sites": "One ordered arrangement, the lowest that the learned potential PET-MAD found on relaxing candidates. It also gave the starting volume.", "run_times": ["search of arrangements with the learned potential PET-MAD (40 atoms): 1,091 s on 16 vCPUs (Intel Xeon).", "r²SCAN relaxation of the cell (40 atoms): 4,552 s on 16 vCPUs (Intel Xeon).", "r²SCAN relaxation of the cell (40 atoms): 2,394 s on 60 vCPUs (AMD EPYC).", "r²SCAN bands in the DFT code (40 atoms): 160 s on 60 vCPUs (AMD EPYC)."]}